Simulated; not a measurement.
{"formula": "Sr2MgNi4Ge3", "space_group": "P-4m2", "property": "relaxed structure and formation energy", "method": {"name": "r²SCAN", "program": "dft", "known_error": "On alloys and other crystals with few anions or none in our tests, it missed measured formation enthalpies by 0.05 eV per atom and volumes by 1.5% on average. Its competing phases and elements may have used any of our builds. Put on one zero, their energies agreed within 0.13 meV per atom in nine of ten, but about one magnetic run in fifty ended in another state."}, "notes": ["A learned potential took the relaxation's first steps, and DFT finished it. No distortion of lower symmetry was looked for, except any that an order of spins or orbitals brings, so the crystal may be unstable against one.", "The hull is built from a list of measured and predicted phases of these elements, in the same method. Most of those were relaxed by a learned potential and then loosely by DFT, which in a few left the potential's cell as it was.", "In our tests the cohesive energies of 22 transition metals missed by 0.4 eV per atom on average, and a compound carries its elements' errors in proportion.", "The states at the Fermi level are averaged over about 0.1 eV.", "A label such as Ni1 counts that element's sites, in the structure's order.", "Our list of phases has no other structure of this formula, so none was compared."], "structure": {"cell": {"a": 4.201, "c": 10.024}, "sites": [["Sr", "2g", 0, 0.5, 0.2583], ["Mg", "1a", 0, 0, 0], ["Ni", "1c", 0.5, 0.5, 0.5], ["Ni", "1d", 0, 0, 0.5], ["Ni", "2g", 0, 0.5, 0.8605], ["Ge", "1b", 0.5, 0.5, 0], ["Ge", "2g", 0, 0.5, 0.6162]], "relaxed_in": "r²SCAN", "before_relaxation": {"source": "a calculated one from the Alexandria database", "space_group": "P-4m2", "cell": {"a": 4.236, "c": 10.125}, "sites": [["Sr", "2g", 0, 0.5, 0.2588], ["Mg", "1a", 0, 0, 0], ["Ni", "1c", 0.5, 0.5, 0.5], ["Ni", "1d", 0, 0, 0.5], ["Ni", "2g", 0, 0.5, 0.8597], ["Ge", "1b", 0.5, 0.5, 0], ["Ge", "2g", 0, 0.5, 0.6161]]}}, "values": {"formation_energy_eV_per_atom": -0.4, "energy_above_hull_meV_per_atom": 86, "cohesive_energy_eV_per_atom": 3.96, "band_gap_eV": 0.0, "states_at_fermi_level_per_eV_per_atom": 0.65, "unenhanced_sommerfeld_coefficient_mJ_per_K2_per_mol_of_atoms": 1.53, "density_g_per_cm3": 6.12, "volume_Å3_per_atom": 17.69, "magnetic_order": "none", "dimensions_of_bonding": 3, "is_polar": false, "nearest_neighbours_Å": {"Ni–Ge": 2.4, "Mg–Ni": 2.52, "Sr–Ni": 3.2}, "neighbours": {"Sr": "8 Ni (4 at 3.20 and 4 at 3.21 Å), 6 Ge (4 at 3.23 and 2 at 3.33 Å) and 2 Mg at 3.33 Å [1 more Ge at 3.59 Å]", "Mg": "4 Ni at 2.52 Å, 4 Ge at 2.97 Å and 4 Sr at 3.33 Å [distorted cuboctahedron]", "Ni1 and Ni2": "4 Ge at 2.40 Å, 4 Ni at 2.97 Å and 4 Sr at 3.21 Å", "Ni3": "3 Ge (1 at 2.45 and 2 at 2.52 Å), 2 Mg at 2.52 Å and 4 Sr at 3.20 Å", "Ge1": "4 Ni at 2.52 Å, 4 Mg at 2.97 Å and 4 Sr at 3.33 Å [distorted cuboctahedron]", "Ge2": "5 Ni (4 at 2.40 and 1 at 2.45 Å) and 4 Sr at 3.23 Å [1 more Sr at 3.59 Å]"}, "shortest_distances_of_other_pairs_Å": {"Ge–Ge": 3.78}, "lowest_mixture_of_other_formulas": [{"formula": "SrNiGe", "space_group": "P2_13", "share_of_atoms": 0.45, "formation_energy_eV_per_atom": -0.554, "structure_is_by_analogy": true}, {"formula": "Mg2Ni3Ge", "space_group": "R-3m", "share_of_atoms": 0.3, "formation_energy_eV_per_atom": -0.355, "structure_is_by_analogy": true}, {"formula": "SrNi2Ge2", "space_group": "I4/mmm", "share_of_atoms": 0.25, "formation_energy_eV_per_atom": -0.521, "structure_is_from": "the Materials Project"}], "energy_above_that_mixture_meV_per_atom": 86}, "notes_on_the_results": {"notes": ["The formation energy is relative to fcc Sr (ferromagnetic in r²SCAN, unlike the real metal; the moments lower that metal by about 8 meV per Sr atom), hcp Mg, ferromagnetic fcc Ni and diamond Ge.", "The SrNiGe in the mixture lies 3 meV per atom below a measured form, which is in space group Pnma (COD 4335169).", "No lower state came from starting with parallel or opposed spins."]}, "run_times": {"relaxation_and_ground_state": ["The learned potential PET-OMat, first guess at the structure, which DFT may not use (10 atoms): 14 s on 4 vCPUs (AMD EPYC).", "r²SCAN single point, 11 runs (10 atoms): from 8 s (256 k-points, light settings) to 34 s (196 k-points, spin-polarised, light settings) on 4 vCPUs (AMD EPYC), summing to 4.2 min.", "r²SCAN single point, 2 runs (20 atoms, spin-polarised, light settings): 15 s (98 k-points) and 32 s (128 k-points) on 16 vCPUs (AMD EPYC).", "r²SCAN relaxation (10 atoms, 256 k-points, 5 steps): 13 s on 16 vCPUs (AMD EPYC).", "r²SCAN single point with band energies (10 atoms, 256 k-points, bands at 126 k-points): 16 s on 16 vCPUs (AMD EPYC).", "Together these used 38 vCPU-minutes."]}}